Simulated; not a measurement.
{"formula": "Ho2PdGe6", "space_group": "Amm2", "property": "electric field gradients and quadrupole couplings", "method": {"name": "r²SCAN", "program": "our DFT code", "known_error": "In our tests on 74 crystals, 83 quadrupole couplings of various elements lay typically 10% from the measured ones, and within 25% four times in five, though small ones can be far off."}, "notes": ["The gradients are for atoms at rest. Vzz is the tensor's principal value of largest size. A coupling is the size of eQVzz/h, for the isotope's tabulated quadrupole moment Q (Stone, IAEA, INDC(NDS)-0833, 2021). A site's number counts its element's sites in the structure's order.", "The gradient at Pd is what is left of large parts that cancel. In our repeats of gradients over 0.3 × 10²¹ V/m² that passed our other checks, our DFT code's and VASP's sizes differed by over a quarter at 3 of 36 sites of Pd and 12 of 55 of Pt.", "In our tests on five metals of lanthanides with 4f in the core, each relaxed in both codes, our DFT code's and VASP's gradients at atoms other than the lanthanide and Pt differed by up to a quarter, and small ones and their asymmetries by more.", "Any hyperfine field from the 4f moments of Ho is left out.", "The remaining notes are on the crystal's structure and ground state.", "A real form can lie above another if it is made at high pressure or temperature. DFT can also misrank two forms, as r²SCAN puts rutile above anatase, and hcp Co above bcc.", "Ho is calculated as trivalent, with its 4f electrons held in the core, so their moment and levels are left out. Its PAW file is pslibrary's, regenerated with an added f projector that was set by agreement with VASP."], "caution": "Some of these results are doubtful; see the notes after them.", "structure": {"cell": {"a": 4.062, "b": 3.995, "c": 21.849}, "sites": [["Ho", "2a", 0, 0, 0], ["Ho", "2a", 0, 0, 0.3374], ["Pd", "2b", 0.5, 0, 0.5578], ["Ge", "2a", 0, 0, 0.6229], ["Ge", "2a", 0, 0, 0.7359], ["Ge", "2b", 0.5, 0, 0.1242], ["Ge", "2b", 0.5, 0, 0.2375], ["Ge", "2b", 0.5, 0, 0.4478], ["Ge", "2b", 0.5, 0, 0.8775]], "relaxed_in": "r²SCAN", "starting_structure": "a calculated one from the Materials Project"}, "values": {"sites": {"Ho1": {"Vzz_1e21_V_per_m2": null}, "Ho2": {"Vzz_1e21_V_per_m2": null}, "Pd": {"Vzz_1e21_V_per_m2": -3.61, "asymmetry": 0.21, "isotope": "105Pd", "quadrupole_coupling_size_MHz": 57.6, "highest_NQR_line_MHz": 17.1}, "Ge1": {"Vzz_1e21_V_per_m2": -7.51, "asymmetry": 0.86, "Vzz_axis": "along c (towards a neighbouring Ge)", "isotope": "73Ge", "quadrupole_coupling_size_MHz": 35.6, "highest_NQR_line_MHz": 5.56}, "Ge2": {"Vzz_1e21_V_per_m2": -7.11, "asymmetry": 0.98, "isotope": "73Ge", "quadrupole_coupling_size_MHz": 33.7, "highest_NQR_line_MHz": 5.15}, "Ge3": {"Vzz_1e21_V_per_m2": 9.14, "asymmetry": 0.63, "Vzz_axis": "along a", "isotope": "73Ge", "quadrupole_coupling_size_MHz": 43.3, "highest_NQR_line_MHz": 6.98}, "Ge4": {"Vzz_1e21_V_per_m2": -7.38, "asymmetry": 0.9, "Vzz_axis": "along c (towards a neighbouring Ge)", "isotope": "73Ge", "quadrupole_coupling_size_MHz": 35.0, "highest_NQR_line_MHz": 5.43}, "Ge5": {"Vzz_1e21_V_per_m2": 5.35, "asymmetry": 0.54, "Vzz_axis": "along b", "isotope": "73Ge", "quadrupole_coupling_size_MHz": 25.4, "highest_NQR_line_MHz": 4.13}, "Ge6": {"Vzz_1e21_V_per_m2": -9.27, "asymmetry": 0.09, "Vzz_axis": "along a", "isotope": "73Ge", "quadrupole_coupling_size_MHz": 43.9, "highest_NQR_line_MHz": 7.32}}}, "ground_state": {"method": "r²SCAN", "program": "our DFT code", "energy_above_hull_meV_per_atom": 84, "magnetic_order_without_4f_moments": "none"}, "notes_on_the_results": {"notes": ["In 10²¹ V/m², Vzz comes out as +8.82 (asymmetry 0.35) at Ho1 and +2.96 (asymmetry 0.47) at Ho2. That isn't given as a value, since the 4f electrons are frozen as a round shell, which leaves out their own gradient.", "By Löwdin's projections, Ge1's p orbital along the axis of Vzz holds 0.98 electrons, and the two across it 0.88 each on average; Ge3's p orbital along the axis of Vzz holds 0.83 electrons, and the two across it 0.94 each on average; Ge6's p orbital along the axis of Vzz holds 1.11 electrons, and the two across it 0.88 each on average. These counts move charge from anions to cations, so they compare only between sites with like neighbours, and to about 0.03 electron. In our tests such counts followed large changes of a gradient, but not always those of about 10%.", "At Pd, a coarser mesh of k-points may change the gradient by up to a quarter, or by 0.04 × 10²¹ V/m² where it is small.", "Where the asymmetry is near 1, Vzz's sign and axis say little.", "The remaining notes are on the crystal's structure and ground state.", "The crystal lies 84 meV per atom above another structure of this formula, one built by analogy with a form of Dy₂PdGe₆, in space group Cmce."]}, "run_times": {"this_property": ["Our DFT code, r²SCAN single point with electric field gradients, 2 runs (9 atoms): 30 s (1,404 k-points) and 46 s (2,520 k-points) on 16 vCPUs (AMD EPYC).", "Our DFT code, r²SCAN single point (9 atoms, 560 k-points): 73 s on 4 vCPUs (AMD EPYC).", "Together these used 25 vCPU-minutes."]}}